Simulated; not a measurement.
{"formula": "ErPdBi", "space_group": "F-43m", "property": "the elastic constants, and the bulk, shear and Young's moduli", "method": {"name": "small strains, starting from the crystal as relaxed in r²SCAN+rVV10", "program": "our DFT code", "run_in": "r²SCAN+rVV10", "as_run": ["Our DFT code strained the relaxed crystal, in r²SCAN+rVV10."], "in_general": "The cell is strained slightly along each independent direction, its atoms are relaxed, and the elastic constants are read from the stresses, in the ground state's own method and magnetic order. The moduli are Hill's means for a dense polycrystal at 0 K. They say how a perfect crystal gives at first, and nothing of when it yields or breaks. Our DFT code, VASP or ABINIT gives the forces and stresses, and our own scripts fit the constants to them. Outside our DFT code they also relax the atoms, and they correct VASP's stress for its cutoff.", "caveats": ["Our PAW files hold the 4f electrons of Er in the core, as those of a trivalent ion, so its 4f moments and levels are left out unless a method treats that shell by name."]}, "notes": ["Our DFT code strained the relaxed crystal, in r²SCAN+rVV10."], "structure": {"cell": {"a": 6.601}, "sites": [["Er", "4a", 0, 0, 0], ["Pd", "4c", 0.25, 0.25, 0.25], ["Bi", "4b", 0.5, 0.5, 0.5]], "relaxed_in": "r²SCAN+rVV10", "starting_structure": "a calculated one from the Materials Project"}, "values": {"bulk_modulus_in_GPa": 94, "shear_modulus_in_GPa": 45, "Young's_modulus_in_GPa": 116}, "notes_on_the_results": {"notes": ["Elastic constants in GPa (atoms relaxed under strains of about 2%): C₁₁ = 149, C₁₂ = 67.1, C₄₄ = 47.1.", "A polycrystal, by Hill's mean: bulk modulus 94.5 GPa, shear modulus 44.6 GPa, Young's modulus 116 GPa, Poisson's ratio 0.30."]}, "run_times": {"this_calculation": ["Our DFT code, r²SCAN+rVV10 relaxation in a fixed cell for the elastic constants, 2 runs (3 atoms, 16×16×16 k-mesh): 38 s (4 steps) and 47 s (5 steps) on 16 vCPUs (AMD EPYC)."]}}